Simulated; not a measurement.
{"formula": "C16H18ClNO", "space_group": "P-1", "property": "relaxed structure and formation energy", "method": {"name": "r²SCAN+rVV10", "program": "dft", "known_error": "On molecular and organic crystals with hydrogen in our tests, none with a Hubbard U, it put 14 formation energies 0.1 eV per atom below their measured enthalpies, and made volumes 5% too small, on average. Its competing phases and elements may have used any of our builds. Put on one zero, their energies agreed within 0.13 meV per atom in nine of ten, but about one magnetic run in fifty ended in another state."}, "notes": ["The hull is built from a list of measured and predicted phases of these elements, in the same method. Most of those were relaxed by a learned potential and then loosely by DFT, which in a few left the potential's cell as it was.", "The formation energy leaves out zero-point energy, which matters with so much hydrogen.", "The cohesive energy is relative to free atoms, and not to free molecules.", "An organic compound can lie far above the hull and still keep, since its bonds change only over high barriers.", "The groups are judged by their atoms' distances, and leave out bonds to metals.", "A label such as C1 counts that element's sites, in the structure's order.", "The formation energy is relative to graphite, H₂ molecules, O₂ molecules, N₂ molecules and Cl₂ molecules.", "Our list of phases has no other structure of this formula, so none was compared.", "In a crystal of molecules, the gap in r²SCAN+rVV10 was typically 35 to 45% narrower than by G₀W₀ in our tests."], "structure": {"cell": {"a": 7.804, "b": 9.264, "c": 9.397, "alpha": 90.12, "beta": 104.21, "gamma": 94.89}, "sites": [["C", "2i", 0.0317, 0.2274, 0.3916], ["C", "2i", 0.0573, 0.1662, 0.1424], ["C", "2i", 0.0689, 0.612, 0.2928], ["C", "2i", 0.0739, 0.6616, 0.4339], ["C", "2i", 0.0759, 0.2728, 0.5419], ["C", "2i", 0.081, 0.3753, 0.8201], ["C", "2i", 0.1374, 0.7369, 0.6688], ["C", "2i", 0.1431, 0.873, 0.8947], ["C", "2i", 0.1437, 0.1583, 0.3075], ["C", "2i", 0.1763, 0.0027, 0.3535], ["C", "2i", 0.2239, 0.2572, 0.6577], ["C", "2i", 0.228, 0.3094, 0.7972], ["C", "2i", 0.2372, 0.7652, 0.8235], ["C", "2i", 0.347, 0.9532, 0.3353], ["C", "2i", 0.3744, 0.6119, 0.5939], ["C", "2i", 0.3874, 0.2968, 0.9222], ["H", "2i", 0.0818, 0.2772, 0.1084], ["H", "2i", 0.0679, 0.9247, 0.2952], ["H", "2i", 0.0824, 0.4156, 0.9288], ["H", "2i", 0.1209, 0.0967, 0.0804], ["H", "2i", 0.1729, 0.9821, 0.8572], ["H", "2i", 0.1968, 0.8744, 1.0138], ["H", "2i", 0.1788, -0.014, 0.4701], ["H", "2i", 0.2443, 0.6635, 0.8838], ["H", "2i", 0.274, 0.2202, 0.3295], ["H", "2i", 0.3343, 0.2015, 0.6401], ["H", "2i", 0.3732, 0.8088, 0.8291], ["H", "2i", 0.3507, 0.2836, 0.0267], ["H", "2i", 0.3621, 0.8364, 0.356], ["H", "2i", 0.36, 0.4973, 0.5634], ["H", "2i", 0.4343, 0.6239, 0.7112], ["H", "2i", 0.4628, 0.6706, 0.5357], ["H", "2i", 0.4813, 0.3933, 0.9333], ["H", "2i", 0.4584, 0.2043, 0.9045], ["O", "2i", 0.4659, 0.0295, 0.3039], ["N", "2i", 0.2028, 0.6696, 0.5642], ["Cl", "2i", 0.2513, 0.5419, 0.2494]], "relaxed_in": "r²SCAN+rVV10", "before_relaxation": {"source": "a measured one from the Crystallography Open Database", "space_group": "P-1", "cell": {"a": 8.046, "b": 9.545, "c": 9.57, "alpha": 90.09, "beta": 104.41, "gamma": 93.27}, "sites": [["C", "2i", 0.0351, 0.2281, 0.4008], ["C", "2i", 0.0577, 0.1675, 0.1554], ["C", "2i", 0.0635, 0.6155, 0.2896], ["C", "2i", 0.0677, 0.6652, 0.4276], ["C", "2i", 0.077, 0.2718, 0.5478], ["C", "2i", 0.0824, 0.3723, 0.8196], ["C", "2i", 0.1292, 0.738, 0.6576], ["C", "2i", 0.1329, 0.8676, 0.8794], ["C", "2i", 0.1443, 0.1595, 0.3172], ["C", "2i", 0.183, 0.0107, 0.3646], ["C", "2i", 0.2235, 0.2596, 0.6618], ["C", "2i", 0.2269, 0.3084, 0.7981], ["C", "2i", 0.228, 0.7647, 0.8095], ["C", "2i", 0.3367, 0.9553, 0.3295], ["C", "2i", 0.3625, 0.614, 0.5867], ["C", "2i", 0.3822, 0.2952, 0.9222], ["H", "2i", 0.0783, 0.2616, 0.1227], ["H", "2i", 0.0838, 0.9491, 0.3202], ["H", "2i", 0.0854, 0.4077, 0.9109], ["H", "2i", 0.11, 0.1031, 0.1029], ["H", "2i", 0.1536, 0.9615, 0.8465], ["H", "2i", 0.1786, 0.8671, 0.9832], ["H", "2i", 0.1978, 0.0067, 0.4682], ["H", "2i", 0.2385, 0.6774, 0.8619], ["H", "2i", 0.2543, 0.2147, 0.3351], ["H", "2i", 0.3189, 0.2183, 0.6452], ["H", "2i", 0.3426, 0.804, 0.8119], ["H", "2i", 0.3462, 0.2616, 0.0052], ["H", "2i", 0.3492, 0.8594, 0.3404], ["H", "2i", 0.3511, 0.5195, 0.5495], ["H", "2i", 0.4102, 0.6142, 0.6891], ["H", "2i", 0.4371, 0.67, 0.5419], ["H", "2i", 0.4427, 0.3853, 0.9443], ["H", "2i", 0.4567, 0.2302, 0.8963], ["O", "2i", 0.4436, 0.0193, 0.2898], ["N", "2i", 0.1946, 0.6722, 0.5556], ["Cl", "2i", 0.2396, 0.5441, 0.2463]]}}, "values": {"formation_energy_eV_per_atom": -0.125, "energy_above_hull_meV_per_atom": 181, "cohesive_energy_eV_per_atom": 4.84, "band_gap_eV": 2.96, "gap_is_direct": true, "least_direct_gap_eV": 2.96, "density_g_per_cm3": 1.4, "volume_Å3_per_atom": 8.86, "magnetic_order": "none", "covalent_groups_of_non_metals_per_formula_unit": {"C16H18ClNO": 1}, "dimensions_of_bonding": 0, "is_polar": false, "nearest_neighbours_Å": {"C–H": 1.08, "C–O": 1.21, "C–C": 1.37, "C–N": 1.38, "C–Cl": 1.75}, "neighbours": {"C1, C5 and C12": "3 C at 1.37 to 1.50 Å", "C2, C8, C10 and C13": "2 H at 1.09 to 1.10 Å (104 to 107° apart) and 2 C at 1.48 to 1.54 Å (C–C–C 109 to 115°)", "C3": "2 C at 1.39 Å (120° apart) and 1 Cl at 1.75 Å", "C4 and C7": "1 N at 1.38 Å and 2 C at 1.37 to 1.48 Å", "C6 and C11": "1 H at 1.08 to 1.09 Å and 2 C at 1.39 to 1.41 Å (C–C–C 120 to 122°)", "C9": "1 H at 1.10 Å and 3 C (1 at 1.49, 1 at 1.53 and 1 at 1.54 Å)", "C14": "1 H at 1.11 Å, 1 O at 1.21 Å and 1 C at 1.49 Å (O–C–C 126°)", "C15": "3 H at 1.09 Å and 1 N at 1.45 Å", "C16": "3 H at 1.09 Å and 1 C at 1.50 Å", "H1, H2, H3, H4, H5, H6, H7, H8, H9, H10, H11, H12, H13, H14, H15, H16, H17 and H18": "1 C at 1.08 to 1.11 Å", "O": "1 C at 1.21 Å", "N": "3 C (2 at 1.38 and 1 at 1.45 Å)", "Cl": "1 C at 1.75 Å"}, "lowest_mixture_of_other_formulas": [{"formula": "CH4", "space_group": "I-43m", "share_of_atoms": 0.405, "formation_energy_eV_per_atom": -0.258, "structure_is_from": "the Materials Project"}, {"formula": "C", "share_of_atoms": 0.351}, {"formula": "NH4Cl", "space_group": "P-43m", "share_of_atoms": 0.162, "formation_energy_eV_per_atom": -0.706, "structure_is_from": "the Materials Project"}, {"formula": "H2O", "space_group": "R-3", "share_of_atoms": 0.081, "formation_energy_eV_per_atom": -1.067, "structure_is_from": "the Materials Project"}], "energy_above_that_mixture_meV_per_atom": 181}, "measured": ["Measured at an unlisted temperature: a = 8.046 Å, b = 9.545 Å, c = 9.570 Å, α = 90.09°, β = 104.41° and γ = 93.27° (Acta Crystallographica E, 2007; COD 2216320). The relaxed volume is 7.7% smaller. In the measured cell, the relaxed fractional coordinates put every atom but H within 0.22 Å of its measured place, and every H within 0.36 Å. A measured place of H is often rough, above all where it was found with X-rays, which hardly see H and put it too near the atom that it is bonded to."], "notes_on_the_results": {"notes": ["DFT reaches this structure both by itself and after a learned potential has taken the relaxation's first steps. No distortion of lower symmetry was looked for, except any that an order of spins or orbitals brings, so the crystal may be unstable against one.", "Its volume ends 8% smaller than in the measured structure from which it began. The calculation leaves out thermal and zero-point expansion.", "The strongest bonds, judged by their lengths, form separate C₁₆H₁₈ONCl groups, and the shortest contact between those is H–H at 2.12 Å. Between atoms other than H it is C–O at 3.32 Å.", "No moments survive from a start with parallel spins.", "The band gap is direct, at the zone-boundary point k = (−0.5, 0.5, 0.5). The conduction bands are as low at the zone-boundary point k = (0.5, 0, −0.5), to within 0.01 eV. Here k is in the reciprocal axes of the conventional cell."]}, "run_times": {"relaxation_and_ground_state": ["The learned potential PET-MAD, first guess at the structure, which DFT may not use (74 atoms): 58 s on 4 vCPUs (AMD EPYC).", "r²SCAN+rVV10 single point, 2 runs (74 atoms, 3×3×3 k-mesh, spin-polarised): 24 to 25 s each on 16 vCPUs (AMD EPYC).", "r²SCAN+rVV10 relaxation, 4 runs (74 atoms): from 12 s (3×3×3 k-mesh, 2 steps) to 49 s (3×3×3 k-mesh, 14 steps) on 16 vCPUs, summing to 2.2 min.", "r²SCAN+rVV10 single point with band energies, 3 runs (74 atoms, 3×3×3 k-mesh): from 18 s (bands at 15 k-points) to 26 s (bands at 96 k-points) on 16 vCPUs (AMD EPYC), summing to 68 s.", "Together these used 70 vCPU-minutes."]}}